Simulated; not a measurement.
{"formula": "V2O5", "space_group": "Pnma", "property": "point defect", "of": {"defect": "interstitial Li"}, "method": {"name": "r²SCAN+rVV10 supercell at one k-point, searched from several starting structures in PBEsol, corrected for its size, and set against HSE06's band edges", "program": "VASP 6.6.1, with our DFT code for the band edges and the permittivity, and pydefect 0.10.1 for the correction", "known_error": "This sort of defect wasn't checked systematically, but donors' levels deeper than 0.1 eV were 0.4 eV from measured ones on average, and anion vacancies' 0.6 eV; formation energies were 0.5 eV off for Schottky and Frenkel pairs, nearly all in halides, and a like calculation of neutral oxygen vacancies was 0.8 eV off."}, "notes": ["Charges from +1 to −1 were calculated, in a supercell of 84 atoms whose images lie 9.8 Å apart. There, at one mean-value k-point, away from Γ, VASP relaxed seven defect structures with PBEsol, and then, with r²SCAN+rVV10, the best at each charge that the defect held. A relaxation stops, often at its first step in the second functional, once it is predicted to gain under 4 meV more in the first or 8 meV in the second, and that gain is counted. One that runs out of steps may have up to 50 meV left. The size correction (after Kumagai and Oba) uses a static permittivity of 7 to 21 by axis.", "Only its likeliest places were calculated, so a lower one may have been missed. Only the nearest neighbours are listed, so longer bonds may be left out. In such a compound of V, HSE06's gap may be too wide as well as too narrow, and the levels' depths err with it. The edges' error also passes into the formation energies of charged states, and of those with a shallow or localised carrier.", "The remaining notes are on the crystal's structure and ground state.", "In our tests on thirteen oxides of pentavalent V, the gap in r²SCAN was from 13% narrower than the measured one to 30% wider, and more often wider."], "caution": "The crystal's structure or ground state is in some doubt; see the notes after the results.", "values": {"host_band_gap_eV": 3.56, "stable_charges": [1, 0], "further_charges_may_be_stable": true, "transition_levels": [{"charges": "+1/0", "above_valence_band_eV": 3.07, "below_conduction_band_eV": 0.49, "kind": "electron localised at the defect"}], "formation_energy_with_fermi_level_at_valence_band_top_eV": {"+1": -2.43, "0": 0.65}, "formation_energy_with_fermi_level_in_mid_gap_eV": -0.65, "growth_for_these_energies": {"chemical_potentials_from_elements_at_0_K_eV": {"Li": -4.01}, "in_equilibrium_with": ["solid V₃O₇ from the Materials Project", "solid LiV₃O₈ from the Materials Project"]}, "unpaired_electrons": {"+1": 0, "0": 1}, "capture_of_a_carrier": {"charge_before": 0, "captures": "hole", "zero_phonon_line_eV": 3.07, "relaxation_energy_eV": 0.38, "mean_phonon_energy_meV": 77, "huang_rhys_factor": 5.0, "classical_barrier_to_nonradiative_capture_eV": 4.72, "emission_peak_if_radiative_eV": 2.69, "emission_width_at_300_K_eV": 0.43}}, "structure": {"cell": {"a": 9.897, "b": 3.555, "c": 9.849}, "sites": [["V", "4c", 0.0703, 0.25, 0.1064], ["V", "4c", 0.374, 0.25, 0.0168], ["O", "4c", 0.0711, 0.25, 0.5372], ["O", "4c", 0.2441, 0.25, 0.1437], ["O", "4c", 0.2882, 0.25, 0.8826], ["O", "4c", 0.4359, 0.25, 0.544], ["O", "4c", 0.4955, 0.25, 0.2523]], "relaxed_in": "r²SCAN+rVV10", "starting_structure": "a calculated one from the Materials Project"}, "ground_state": {"method": "r²SCAN+rVV10", "program": "our DFT code", "energy_above_hull_meV_per_atom": 26, "magnetic_order": "none"}, "notes_on_the_results": {"notes": ["Aligned by the mean electrostatic potential, HSE06's valence-band top lies 0.63 eV below r²SCAN+rVV10's, and its conduction-band bottom 0.64 eV above r²SCAN+rVV10's, whose gap is 2.30 eV with the supercell's settings. Unless it is said below, a deep level stays put while those edges move, so its depth changes by that edge's shift.", "At the level (+1/0) the electron is localised on and around one V (one with 5 O neighbours). Its energy is taken from the orbital that it fills, in the distorted cell with that orbital empty, since r²SCAN would spread it out, and moves with the conduction-band bottom from r²SCAN to HSE06. It isn't known whether the defect can turn negative, since no starting structure put a second electron into the first one's distortion.", "At a charge of +1, it has 6 O at 1.92 to 2.19 Å. At a charge of 0 the defect has the localised electron. 42% of its orbital is on one V, with 32% in all on two more V nearby. The first V's 5 bonds to O, of 1.60 to 1.99 Å, change by between −0.01 and +0.04 Å.", "By these energies the crystal can't form from O₂ at 1000 K and 1 bar (−1.10 eV for O), so the growth that needs the least of that gas is taken, whether or not it is the best. From its element at 0 K, whatever else that would form, it costs 4.01 eV less.", "At a charge of 0 the defect can capture a hole from the valence-band top, which frees 3.07 eV. The atoms then move, by 1.2 amu^½ Å in mass-weighted distance, and give 0.38 eV to phonons, so the emission peaks at 2.69 eV. Of that relaxation, 0.23 eV is the correction for the cell's size, mostly for the ions' polarisation beyond it. The motion and its forces are only those within the cell. By the forces that set off that motion, the phonons' mean energy is 77 meV, and so the Huang–Rhys factor is 5.0. That makes the band 0.41 eV wide at half its height in the cold, and 0.43 eV at 300 K. The two states' parabolas cross 4.7 eV up, which is the classical barrier to capture without light. Any error in HSE06's gap passes into these energies. Stiff modes rule the phonons' mean energy, so the Huang–Rhys factor is a lower bound. The hole is taken from its band's edge, though by this method it first traps itself in this crystal, by 0.51 eV, which would lower the zero-phonon line by as much. In our tests in GaN, this method's emission peaks were 0.15 to 0.9 eV too low.", "By this method an electron also traps itself in the perfect crystal, by 0.22 eV, so no more than the rest of its depth binds it to the defect.", "With the Fermi level less than 2.43 eV above the valence-band top its energy is below zero, so it would form until it had pushed the Fermi level back.", "The remaining notes are on the crystal's structure and ground state.", "The crystal lies 26 meV per atom above another structure of this formula, one from our own calculations in space group P4/n."]}, "run_times": {"this_property": ["Our DFT code, r²SCAN single point (28 atoms, 32 k-points): 16 s on 4 vCPUs (AMD EPYC).", "Our DFT code, r²SCAN single point (28 atoms, 108 k-points): 9 s on 16 vCPUs (AMD EPYC).", "Our DFT code, r²SCAN single point with band energies, 3 runs (28 atoms, 32 k-points): from 8 s (bands at 30 k-points) to 13 s (bands at 67 k-points) on 16 vCPUs (AMD EPYC), summing to 29 s.", "Our DFT code, r²SCAN single point with band energies (28 atoms, 72 k-points, bands at 4 k-points): 19 s on 4 vCPUs (AMD EPYC).", "Our DFT code, HSE06 single point with band energies (28 atoms, 32 k-points, bands at 2 k-points): 3.0 min on 16 vCPUs (AMD EPYC).", "Our DFT code, r²SCAN DFPT Γ-point phonons, permittivity and Born charges with their ground state (28 atoms, 40 k-points, further k-points of its own for the field's response): 83 s on 16 vCPUs (AMD EPYC).", "pydefect, finite-size charge corrections, 17 runs: 2 to 5 s each on 4 vCPUs, summing to 42 s.", "Its runs, timed or not, include those on the perfect crystal, and any on an element, but not those behind its hull of competing phases."]}}